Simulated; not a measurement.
{"formula": "HoMoO4Br", "space_group": "P-1", "property": "band gap", "method": {"name": "HSE06, without phonons or spin–orbit coupling", "program": "our DFT code", "known_error": "In our tests on 25 oxides of early transition metals to which it gave 2 to 4 eV, HSE06 missed the measured gap, mostly an edge of absorption, by 0.4 eV on average, and was usually too wide."}, "notes": ["Real 4f levels can lie within the gap, and absorb light below it.", "Coordinates of k are in the reciprocal axes of the conventional cell.", "The remaining notes are on the crystal's structure and ground state.", "Ho is calculated as trivalent, with its 4f electrons held in the core, so their moment and levels are left out. Its PAW file is pslibrary's, regenerated with an added f projector that was set by agreement with VASP."], "caution": "The crystal's structure or ground state is in some doubt; see the notes after the results.", "structure": {"cell": {"a": 6.91, "b": 7.196, "c": 10.786, "alpha": 102.96, "beta": 107.88, "gamma": 94.94}, "sites": [["Ho", "2i", 0.1207, 0.337, 0.2339], ["Ho", "2i", 0.1641, 0.1033, 0.7317], ["Mo", "2i", 0.2258, 0.8166, 0.1335], ["Mo", "2i", 0.2714, 0.5864, 0.6264], ["O", "2i", 0.0913, 0.0103, 0.183], ["O", "2i", 0.1439, 0.6321, 0.1988], ["O", "2i", 0.1562, 0.7801, 0.7024], ["O", "2i", 0.1566, 0.7356, 0.9581], ["O", "2i", 0.1669, 0.5045, 0.449], ["O", "2i", 0.2276, 0.3966, 0.6972], ["O", "2i", 0.4632, 0.3458, 0.3318], ["O", "2i", 0.5068, 0.112, 0.7956], ["Br", "2i", 0.2371, -0.0046, 0.4784], ["Br", "2i", 0.3141, 0.2817, 0.0178]], "relaxed_in": "r²SCAN", "starting_structure": "a calculated one from the Materials Project"}, "values": {"band_gap_eV": 2.99, "gap_type": "indirect", "valence_top_at": "zone-boundary point k = (0, 0.5, −0.5)", "conduction_bottom_at": "zone-boundary point k = (0.5, 0, −0.5)", "least_direct_gap_eV": 3.27, "least_direct_gap_at": "zone-boundary point k = (0, 0.5, −0.5)"}, "ground_state": {"method": "r²SCAN", "program": "our DFT code", "energy_above_hull_meV_per_atom": 0, "band_gap_eV": 2.26, "magnetic_order_without_4f_moments": "none"}, "notes_on_the_results": {"notes": ["The remaining notes are on the crystal's structure and ground state.", "Learned potentials relaxed some other structures of this formula and put them higher, and DFT didn't calculate them, so one may still be lower."]}, "run_times": {"this_property": ["Our DFT code, HSE06 single point with band energies (28 atoms, 24 k-points, bands at 4 k-points): 4.7 min on 32 vCPUs (AMD EPYC)."]}}